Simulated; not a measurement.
{"formula": "Tl2LaYSe4", "space_group": "P2/m", "property": "spin–orbit splittings at the band edges", "method": {"name": "r²SCAN with spin–orbit coupling", "program": "dft", "known_error": "In our tests on 11 semiconductors with no atom heavier than tellurium, r²SCAN's split-off energies were typically 5% under the measured ones (in Carrier and Wei, arXiv:cond-mat/0403409), while its gaps are usually too narrow, and its spin splittings have had only one test against measurement (Sakano et al., arXiv:1205.3005)."}, "notes": ["The bands, and so the gap, were made self-consistent with spin–orbit coupling, with no atom moved.", "The crystal has an inversion, which with time reversal keeps every level twofold, so no band's spins are split.", "Coordinates of k are in the reciprocal axes of the conventional cell.", "The remaining notes are on the crystal's structure and ground state.", "The gap in r²SCAN+rVV10 is typically 20 to 30% too narrow, by our tests."], "values": {"r²SCAN_gap_without_the_coupling_eV": 1.57, "r²SCAN_gap_with_the_coupling_eV": 1.55, "valence_top_at": "zone-boundary point k = (0, 0, 0.5)", "conduction_bottom_at": "zone-boundary point k = (0.5, 0.5, −0.5)", "valence_spin_splitting_meV": 0, "valence_spin_splitting_coefficient_α_eV_Å": 0, "conduction_spin_splitting_meV": 0, "conduction_spin_splitting_coefficient_α_eV_Å": 0}, "structure": {"cell": {"a": 7.391, "b": 4.261, "c": 8.036, "beta": 107.77}, "sites": [["Tl", "1a", 0, 0, 0], ["Tl", "1e", 0.5, 0.5, 0], ["La", "1f", 0, 0.5, 0.5], ["Y", "1g", 0.5, 0, 0.5], ["Se", "2m", 0.249, 0, 0.7128], ["Se", "2n", 0.2745, 0.5, 0.2918]], "relaxed_in": "r²SCAN+rVV10", "starting_structure": "a calculated one from the Alexandria database"}, "ground_state": {"method": "r²SCAN+rVV10", "program": "dft", "energy_above_hull_meV_per_atom": 9, "magnetic_order": "none"}, "notes_on_the_results": {"notes": ["Without the coupling, the conduction edge at the zone-boundary point k = (0.5, 0.5, −0.5) has three levels within 255 meV. With it, the second pair of levels there lies 63 meV higher than the first, and the third 258 meV higher. The closest fit to one threefold level has a split-off energy of 167 meV, with the reverse of the coupling's sign in p orbitals. That doesn't count as a value, since they may be unrelated f levels of La.", "Without the coupling, the valence edge isn't a threefold level that lies clear of the other bands, so it gets no split-off energy."]}, "run_times": {"this_property": ["r²SCAN single point, 2 runs (8 atoms): 4 s (36 k-points) and 17 s (168 k-points) on 4 vCPUs.", "r²SCAN single point with band energies, 2 runs (8 atoms, 36 k-points): 7 s (bands at 36 k-points) and 16 s (bands at 102 k-points) on 4 vCPUs (AMD EPYC).", "r²SCAN+SOC single point with band energies (8 atoms, 36 k-points, with a search for the band edges over many further k-points): 10 s on 16 vCPUs (AMD EPYC).", "Together these used 5.6 vCPU-minutes."]}}